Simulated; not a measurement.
{"formula": "Ba2Si", "space_group": "Pnma", "property": "point defect", "of": {"defect": "Si vacancy"}, "method": {"name": "DD-RSH-CAM supercell at one k-point, with the atoms held where r²SCAN left them after a search in PBEsol, and corrected for its size", "program": "VASP 6.6.1, with our DFT code for the band gap and the permittivities, and pydefect 0.10.1 for the correction", "known_error": "Seven anion vacancies' levels were 0.2 eV from measured ones on average."}, "notes": ["Charges from +4 to +2 were calculated, in a supercell of 48 atoms whose images lie 13.2 Å apart. There, at one mean-value k-point, away from Γ, VASP relaxed five defect structures with PBEsol, and then, with r²SCAN, the best at each charge that the defect held. A relaxation stops, often at its first step in the second functional, once it is predicted to gain under 4 meV more in the first or 8 meV in the second, and that gain is counted. One that runs out of steps may have up to 50 meV left. The size correction (after Kumagai and Oba) uses a static permittivity of 26 to 39 by axis, from our DFT code's perturbation theory with r²SCAN. That functional gives this crystal a direct gap of only 0.16 eV, so the permittivity is a rough one, from a coarse k-mesh that avoids the points of high symmetry.", "A shallow level's depth isn't the hybrid's own, since the model takes its mass and permittivity from the study in r²SCAN."], "caution": "Some of these results are doubtful; see the notes after them.", "values": {"host_band_gap_eV": 0.18, "stable_charges": [2, 1, 0], "further_charges_may_be_stable": true, "transition_levels": [{"charges": "+2/+1", "above_valence_band_eV": 0.17, "below_conduction_band_eV": 0.01, "kind": "shallow donor"}, {"charges": "+1/0", "above_valence_band_eV": 0.18, "below_conduction_band_eV": 0.0, "kind": "shallow donor"}]}, "structure": {"cell": {"a": 8.465, "b": 5.411, "c": 10.121}, "sites": [["Ba", "4c", 0.0189, 0.25, 0.1715], ["Ba", "4c", 0.1464, 0.25, 0.5835], ["Si", "4c", 0.2492, 0.25, 0.9003]], "relaxed_in": "r²SCAN", "starting_structure": "a calculated one from the Materials Project"}, "ground_state": {"method": "r²SCAN", "program": "our DFT code", "energy_above_hull_meV_per_atom": 0, "magnetic_order": "none"}, "notes_on_the_results": {"notes": ["Those differ slightly, which adds to the error of any difference between the runs, and can by itself fail a check.", "VASP then ran DD-RSH-CAM on two of the defect's structures and on the perfect cell, with the atoms held. Those are the states that were stable in r²SCAN or might become so, and the hybrid hasn't tested any other charge. The valence-band top is the perfect cell's highest level, moved by r²SCAN's step from its k-point to the true top, and the gap of 0.2 eV is DD-RSH-CAM's by our DFT code. DD-RSH-CAM's share of exact exchange falls from 100% at short range to 6% at long range, which is the inverse of the crystal's electronic permittivity, and is half way between at 0.4 Å.", "As the Fermi level rises through the gap, the defect's charge goes from +2 to +1, then 0. (+2/+1) is shallow: no supercell had that charge, and a hydrogen-like model with a calculated band mass of 0.27 free-electron masses binds it by roughly 0.014 eV. (+1/0) is shallow: no supercell had that charge, and a hydrogen-like model with a calculated band mass of 0.27 free-electron masses binds it by under 0.01 eV. No negative state was found to be stable in the gap.", "Counting from the valence-band top, the study from r²SCAN's energies, in HSE06's gap of 0.3 eV, has (+2/+1) shallow, about 0.014 eV from the conduction-band bottom by a hydrogen-like model; (+1/0) shallow, under 0.01 eV from the conduction-band bottom by a hydrogen-like model.", "At a charge of +2, its 7 nearest Ba (at first 3.32 to 3.60 Å away) move by up to 0.2 Å outwards and 0.1 Å inwards.", "No run was made at a charge of +1 and 0, so a deeper state there isn't ruled out. No run was made at a negative charge, since the search stops where PBEsol shows no level of the defect's own for more electrons, so such a state isn't ruled out.", "The remaining notes are on the crystal's structure and ground state.", "In r²SCAN, a gap as narrow as this crystal's is often half the real one, or less."]}, "run_times": {"this_property": ["Our DFT code, r²SCAN DFPT permittivity and Born charges with their ground state (12 atoms, 90 k-points, further k-points of its own for the field's response): 3.1 min on 16 vCPUs (Intel Xeon).", "Our DFT code, RPA@r²SCAN dielectric matrix at one q-point with its ground state (12 atoms, 2 k-points, 1,934 empty bands, 150 eV screening cutoff): 4.4 min on 16 vCPUs (Intel Xeon).", "Our DFT code, DD-RSH-CAM single point (12 atoms, 32 k-points): 52 s on 32 vCPUs (AMD EPYC).", "Our DFT code, DD-RSH-CAM's screened stand-in single point with band energies, 2 runs (12 atoms, 32 k-points): 72 s (bands at 4 k-points) and 80 s (bands at 2 k-points) on 32 vCPUs (AMD EPYC).", "Our DFT code, r²SCAN single point, 2 runs (12 atoms): 10 s (24 k-points) and 18 s (90 k-points) on 4 vCPUs (Intel Xeon).", "Our DFT code, HSE06 single point with band energies, 2 runs (12 atoms, 32 k-points): 69 s (bands at 2 k-points) and 92 s (bands at 4 k-points) on 32 vCPUs (Intel Xeon).", "Our DFT code, r²SCAN single point with band energies (12 atoms, 54 k-points, bands at 4 k-points): 15 s on 4 vCPUs (Intel Xeon).", "Our DFT code, r²SCAN DFPT permittivity and Born charges with their ground state (12 atoms, 24 k-points): 3.1 min on 16 vCPUs (Intel Xeon).", "Our DFT code, r²SCAN DFPT Γ-point phonons with their ground state (12 atoms, 24 k-points): 5.2 min on 16 vCPUs (Intel Xeon).", "pydefect, finite-size charge corrections, 9 runs: 2 to 3 s each on 4 vCPUs (Intel Xeon), summing to 21 s.", "Its runs, timed or not, include those on the perfect crystal, and the semilocal search for the defect's structures."]}}